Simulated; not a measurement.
{"formula": "Na2Li2ZnTeO6", "space_group": "C2", "property": "spin–orbit splittings at the band edges", "method": {"name": "r²SCAN with spin–orbit coupling", "program": "dft", "known_error": "In our tests on 11 semiconductors with no atom heavier than tellurium, r²SCAN's split-off energies were typically 5% under the measured ones (in Carrier and Wei, arXiv:cond-mat/0403409), while its gaps are usually too narrow, and its spin splittings have had only one test against measurement (Sakano et al., arXiv:1205.3005)."}, "notes": ["The bands, and so the gap, were made self-consistent with spin–orbit coupling, with no atom moved.", "Coordinates of k are in the reciprocal axes of the conventional cell.", "The remaining notes are on the crystal's structure and ground state.", "The gap in r²SCAN is typically 20 to 30% too narrow, by our tests."], "structure": {"cell": {"a": 5.3, "b": 9.184, "c": 5.399, "beta": 106.73}, "sites": [["Na", "2a", 0, 0, 0], ["Na", "2a", 0, 0.3159, 0], ["Li", "2a", 0, 0.6414, 0], ["Li", "2b", 0, 0.1734, 0.5], ["Zn", "2b", 0, 0.8376, 0.5], ["Te", "2b", 0, 0.5056, 0.5], ["O", "4c", 0.2024, 0.6575, 0.7219], ["O", "4c", 0.2219, 0.3539, 0.701], ["O", "4c", 0.2345, 0.5065, 0.2832]], "relaxed_in": "r²SCAN", "starting_structure": "a calculated one from the Open Quantum Materials Database"}, "values": {"r²SCAN_gap_without_the_coupling_eV": 3.25, "r²SCAN_gap_with_the_coupling_eV": 3.25, "valence_top_at": "zone-boundary point k = (0, 0, 0.5)", "conduction_bottom_at": "Γ", "valence_spin_splitting_meV": 0, "valence_spin_splitting_coefficient_α_eV_Å": "under 0.05", "conduction_spin_splitting_meV": 0, "conduction_spin_splitting_coefficient_α_eV_Å": "under 0.05"}, "ground_state": {"method": "r²SCAN", "program": "dft", "energy_above_hull_meV_per_atom": 0, "magnetic_order": "none"}, "notes_on_the_results": {"notes": ["Without the coupling, neither edge is a threefold level that lies clear of the other bands, so no split-off energy is given.", "Spins at the valence edge: the band's two branches lie within 1 meV of each other. Near the zone-boundary point k = (0, 0, 0.5) they have no splitting that is linear in k, or one with a coefficient under 0.05 eV Å. The fit gives about 0.006, which is too small to be resolved here.", "Spins at the conduction edge: the band's two branches lie within 1 meV of each other. Near Γ they have no splitting that is linear in k, or one with a coefficient under 0.05 eV Å."]}, "run_times": {"this_property": ["r²SCAN+SOC single point with band energies (12 atoms, 80 k-points, with a search for the band edges over many further k-points): 15 s on 16 vCPUs (AMD EPYC)."]}}